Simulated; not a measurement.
{"formula": "La5Ir2Ag", "space_group": "I4/mcm", "property": "plasma frequency and Fermi velocity", "method": {"name": "r²SCAN", "program": "The DFT code and BoltzTraP2 26.3.1", "known_error": "In our tests on 28 metals, its plasma frequencies missed the measured ones by 13% in the median and were mostly too high, most of all in the magnets Fe and FeSn, at 1.7 and 2.6 times the measured."}, "notes": ["BoltzTraP2 interpolated the bands from 2223 irreducible k-points. The sums over the Fermi surface are at 300 K, without spin–orbit coupling. The plasma frequency is Drude's, unscreened. All electrons are taken to have one mean free path λ, which isn't calculated. Correlations that make electrons heavier are left out.", "These are the figures of the magnetic order that is given, and can change much with that order."], "caution": "The crystal's structure or ground state is in some doubt; see the notes after the results.", "values": {"plasma_frequency_eV": 2.36, "rms_fermi_velocity_1e5_m_per_s": 2.48, "resistivity_times_mean_free_path_1e-16_ohm_m2": 24.3, "lowest_plasma_frequency_eV": 2.27, "highest_plasma_frequency_eV": 2.41, "resistivity_times_mean_free_path_along_best_axis_1e-16_ohm_m2": 23.7, "resistivity_times_mean_free_path_along_worst_axis_1e-16_ohm_m2": 25.5, "spin_polarisation_of_current_percent": -2}, "structure": {"cell": {"a": 8.052, "c": 14.28}, "sites": [["La", "4c", 0, 0, 0], ["La", "16l", 0.1607, 0.6607, 0.1312], ["Ir", "8h", 0.3607, 0.8607, 0], ["Ag", "4a", 0, 0, 0.25]], "relaxed_in": "r²SCAN", "starting_structure": "a calculated one from the Alexandria database"}, "ground_state": {"method": "r²SCAN", "program": "dft", "energy_above_hull_meV_per_atom": 14, "magnetic_order": "ferromagnetic"}, "notes_on_the_results": {"notes": ["The plasma frequency is 2.41 eV in the ab plane and 2.27 along c, with a root mean square of 2.36.", "The resistivity times λ is 23.7 × 10⁻¹⁶ Ω m² in the ab plane and 25.5 along c, with a harmonic mean of 24.3.", "The mean plasma frequency is 1.65 eV for the majority spin and 1.69 eV for the minority spin, which add in squares. In these sums the two spins have 0.51 and 0.50 states per eV and atom, with root-mean-square velocities of 2.44 and 2.52 × 10⁵ m/s. With one relaxation time, the current's spin polarisation is 2%, in favour of the minority spin.", "The remaining notes are on the crystal's structure and ground state.", "DFT often gives a metal weak moments that the real one lacks, so this one's may not be real."]}, "run_times": {"this_property": ["r²SCAN single point with band energies, 16 runs (16 atoms, 200 k-points, spin-polarised): from 37 s (bands at 27 k-points) to 5.5 min (bands at 445 k-points) on 16 vCPUs, summing to 42 min.", "BoltzTraP2, band interpolation and Boltzmann transport, 6 runs (16 atoms): from 3 s (19 bands, 27 irreducible k-points) to 54 s (21 bands, 2,223 irreducible k-points) on 4 vCPUs, summing to 80 s.", "Together these used 11 vCPU-hours."]}}